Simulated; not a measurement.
{"what": "The passage of one Cu atom through monolayer InSe with one Se vacancy in the upper face.", "series": ["Metals through monolayer InSe with one Se vacancy in the upper face (the metal changes)", "Cu through openings in monolayer InSe (the opening changes)", "Cu through sheets with one chalcogen vacancy in the upper face (the sheet changes)"], "method": "Plane-wave PAW DFT in our DFT code, with a smooth cutoff about 450 eV, Gaussian smearing of 0.01 eV, a dipole correction and a search for lower electronic states at each minimum and top. Structures, and every value that names no other method, are from r²SCAN+rVV10 on Γ alone, at its own lattice constant. The values of HSE06+rVV10, rev-vdW-DF2, RPBE are single points at those structures, and not their own minima or saddles. HSE06's rVV10 has our DFT code's own fitted damping. RPBE has no dispersion. Each value under energies includes the change that r²SCAN+rVV10 gave on a Γ-centred 3×3 k-mesh. The periodic cell is neutral, with one guest, and the sheet free-standing, with no substrate, metal film or field. Energies are static, with no zero-point or thermal terms, and with collinear spin and no spin–orbit coupling.", "search": "The learned potential PET-MAD-S 1.6 proposed the structures: it dropped the atom on up to ten spots of each face (or of one, where they're alike) and put it at 16 random places in the sheet, all within 2.9 Å of the defect's middle, and relaxed 5 ways through, of which 1 had its minima relaxed in DFT. The minima and tops given here were then relaxed in r²SCAN+rVV10, with every atom free and the cell fixed, the tops by a climbing elastic band. The atom was also dropped into the widest channel in r²SCAN+rVV10 itself. The path is the lowest over all those hops, which may be joined through copies by symmetry. Hops that looked far lower than the highest weren't climbed. No path was tried on which the atom stays behind in place of one of the sheet's, so a lower route may exist.", "lab_check": "The barriers are unchecked, as we found no measured one for a metal's passage through a known opening. Against related measurements, mostly on supported sheets or bulk crystals, r²SCAN+rVV10 missed two of our marks. Taking a top under the free atom's energy plus 0.3 eV as passable, it gave 4 of 5 reported outcomes (3 of them inferred with DFT's help), but not the only one that was blocked, Au at bilayer silica. For K on graphene it gave a binding 46% (0.46 eV) stronger, and a height just over 7% lower, than those on graphite, against marks of 25% and 7%. It met our marks on 6 bond lengths in graphene's holes (1.2% off on average; 4 are EXAFS fits of N-doped carbon powders) and on adatoms' sites and magnetism (5 of 6 right, but not Co's site).", "known_errors": "The search can miss a lower path or minimum. A second one, with other random starts and twice the effort, moved 5 of 58 random cases' barriers by over 0.1 eV: one down by 0.4 eV (53%), and four up by 8 to 14%. Another learned potential led DFT to a barrier over 0.1 eV lower in 2 of 27 (by 4 to 5%), and to such a deeper minimum in 1 of 28 (by 7% of its binding). Cells about twice as large moved 10 barriers by 0.05 eV on average (1.5% of their mean, but 45% of the smallest), and their binding energies by up to 7%, though the cases that depend most on the k-mesh weren't among them. In 4 cases VASP, on the same structures, differed by up to 0.02 eV in the barrier (at most 8%) and up to 0.13 eV in the binding energy (29% of that one).", "definitions": "A minimum counts if the guest has pulled none of the sheet's atoms from its place and lies within 3.7 Å of the defect's axis, or else only where no other was found. A landing is the lowest such one that an atom dropped from that side relaxed into, which can lie within the sheet, or at which the proposed paths stopped at over 3.2 Å from the middle on that side, if the way from there has the same top. A barrier is the path's top over that landing, so it leaves out the energy to get away again afterwards. The binding energy is the free atom's and the empty sheet's, less that of the deepest minimum that counts, which needn't lie on the path. A height is over the sheet's middle plane, as that lies about the atom. The solid metal is fcc Cu. An atom is out of its place if it has lost over half of its bonds or, except at a landing, if the guest has taken its site. Such exchanges weren't searched for, and can lie much deeper.", "empty_sheet": {"cell": "In32Se31", "unstrained_lattice_constant_A": 4.007, "faces_are_alike": false, "widest_straight_channel_radius_to_the_nuclei_A": 2.16, "cell_moment_muB": {"r²SCAN+rVV10": 0.0, "HSE06+rVV10": 0.0, "rev-vdW-DF2": 0.0, "RPBE": 0.0}, "highest_filled_and_lowest_empty_level_from_the_upper_vacuum_eV": {"r²SCAN+rVV10": [-5.92, -4.2], "HSE06+rVV10": [-6.11, -4.07]}, "about": "This is the lowest form that was found from starts near the plain cut. One whose atoms have hopped to other sites could be lower.", "largest_move_as_the_opening_relaxed_A": 0.35}, "free_atom_moment_muB": {"r²SCAN+rVV10": 1.0, "HSE06+rVV10": 1.0, "rev-vdW-DF2": 1.0, "RPBE": 1.0}, "outcome": "A trap lies on the path, out of which the atom has to climb about 1.1 eV in r²SCAN+rVV10, more than the barrier from above. On the way from below the atom meets a trap, out of which it has to climb about 0.7 eV in r²SCAN+rVV10, more than the barrier from that side. In r²SCAN+rVV10 the opening holds the atom 1.5 eV more tightly than the perfect sheet does, so getting away costs more than passing.", "energies": {"barrier_from_above_eV": {"r²SCAN+rVV10": 0.78, "HSE06+rVV10": 0.7, "rev-vdW-DF2": 0.64, "RPBE": 0.73}, "barrier_from_below_eV": {"r²SCAN+rVV10": 0.47, "HSE06+rVV10": 0.43, "rev-vdW-DF2": 0.43, "RPBE": 0.51}, "binding_energy_eV": {"r²SCAN+rVV10": 3.11, "HSE06+rVV10": 2.64, "rev-vdW-DF2": 2.53, "RPBE": 1.91}, "top_over_the_free_atom_eV": {"r²SCAN+rVV10": -1.94, "HSE06+rVV10": -1.53, "rev-vdW-DF2": -1.55, "RPBE": -0.91}, "top_over_the_deepest_minimum_eV": {"r²SCAN+rVV10": 1.16, "HSE06+rVV10": 1.11, "rev-vdW-DF2": 0.98, "RPBE": 1.0}, "deepest_minimum_over_the_solid_metal_eV": {"r²SCAN+rVV10": 1.03}, "top_over_the_solid_metal_eV": {"r²SCAN+rVV10": 2.19}, "deepest_minimum_over_an_adatom_on_the_perfect_sheet_eV": {"r²SCAN+rVV10": -1.54, "HSE06+rVV10": -1.5, "rev-vdW-DF2": -1.11, "RPBE": -1.14}, "top_over_an_adatom_on_the_perfect_sheet_eV": {"r²SCAN+rVV10": -0.37, "HSE06+rVV10": -0.39, "rev-vdW-DF2": -0.13, "RPBE": -0.14}}, "agreement": {"barrier_from_above": "The 4 functionals span 0.14 eV (18% of r²SCAN+rVV10's value), and agree on the sign.", "binding_energy": "The 4 functionals span 1.20 eV (39% of r²SCAN+rVV10's value), and agree on the sign.", "top_over_the_free_atom": "The 4 functionals span 1.03 eV (53% of r²SCAN+rVV10's value), and agree on the sign."}, "landing_from_above": {"height_A": 2.44, "nearest_neighbours_A": {"Se": [2.35, 2.46], "In": [2.52, 2.55, 2.78]}, "guest_hirshfeld_moment_muB": 0.07, "guest_bader_charge_e": 0.08, "sheet_bonds_opened": ["In–Se from 2.68 to 3.64 Å"], "largest_move_of_a_sheet_atom_A": 0.55, "cell_moment_muB": {"r²SCAN+rVV10": 1.0, "HSE06+rVV10": 1.0, "rev-vdW-DF2": 1.0, "RPBE": 1.0}, "highest_filled_and_lowest_empty_level_from_the_upper_vacuum_eV": {"r²SCAN+rVV10": [-5.31, -4.84], "HSE06+rVV10": [-5.47, -4.75]}}, "landing_from_below": {"height_A": -2.67, "nearest_neighbours_A": {"Se": [2.35, 2.38, 2.39], "In": [2.73, 2.74, 2.82]}, "guest_hirshfeld_moment_muB": 0.0, "guest_bader_charge_e": 0.32, "largest_move_of_a_sheet_atom_A": 0.36, "cell_moment_muB": {"r²SCAN+rVV10": 1.0, "HSE06+rVV10": 1.0, "rev-vdW-DF2": 1.0, "RPBE": 1.0}, "highest_filled_and_lowest_empty_level_from_the_upper_vacuum_eV": {"r²SCAN+rVV10": [-4.98, -4.53], "HSE06+rVV10": [-5.09, -4.43]}}, "deepest_minimum": {"height_A": -0.02, "nearest_neighbours_A": {"Se": [2.53], "In": [2.54, 2.57, 2.59, 2.81, 2.9]}, "guest_hirshfeld_moment_muB": 0.09, "guest_bader_charge_e": -0.14, "largest_move_of_a_sheet_atom_A": 0.52, "cell_moment_muB": {"r²SCAN+rVV10": 1.0, "HSE06+rVV10": 1.0, "rev-vdW-DF2": 1.0, "RPBE": 1.0}, "highest_filled_and_lowest_empty_level_from_the_upper_vacuum_eV": {"r²SCAN+rVV10": [-4.77, -4.39], "HSE06+rVV10": [-4.9, -4.3]}}, "top_of_the_path": {"height_A": -1.21, "nearest_neighbours_A": {"In": [2.54, 2.62, 2.67, 2.88], "Se": [2.55, 2.56]}, "guest_hirshfeld_moment_muB": 0.08, "guest_bader_charge_e": 0.17, "largest_move_of_a_sheet_atom_A": 0.59, "cell_moment_muB": {"r²SCAN+rVV10": 1.0, "HSE06+rVV10": 1.0, "rev-vdW-DF2": 1.0, "RPBE": 1.0}, "highest_filled_and_lowest_empty_level_from_the_upper_vacuum_eV": {"r²SCAN+rVV10": [-5.18, -4.79], "HSE06+rVV10": [-5.29, -4.69]}, "energy_of_bending_the_sheet_alone_eV": 1.0}, "path": {"about": "From above to below, in r²SCAN+rVV10, without the finer mesh. Energies count from the landing from above, and the images' include the smearing's entropy.", "steps": [{"minimum_eV": 0.0, "height_A": 2.44, "nearest_neighbours_A": {"Se": [2.35, 2.46], "In": [2.52, 2.55, 2.78]}}, {"hop": "climbed", "top_eV": 0.35, "images_height_A": [2.44, 2.52, 2.67, 2.57, 2.53], "images_eV": [0.0, 0.13, 0.35, 0.14, 0.04], "images_cell_moment_muB": [1.0, 1.0, 1.0, 1.0, 1.0]}, {"minimum_eV": 0.04, "height_A": 2.53, "nearest_neighbours_A": {"In": [2.53, 2.56, 2.56]}}, {"hop": "climbed", "top_eV": 0.2, "images_height_A": [2.53, 1.46, 0.82, 0.33, -0.02], "images_eV": [0.04, 0.2, 0.05, -0.22, -0.36], "images_cell_moment_muB": [1.0, 1.0, 1.0, 1.0, 1.0]}, {"minimum_eV": -0.36, "height_A": -0.02, "nearest_neighbours_A": {"Se": [2.53], "In": [2.54, 2.57, 2.59, 2.81, 2.9]}}, {"hop": "climbed", "top_eV": 0.77, "images_height_A": [-0.02, -0.14, -0.41, -0.65, -1.21, -2.0, -2.67, -2.64], "images_eV": [-0.36, -0.24, 0.21, 0.61, 0.77, 0.55, 0.36, 0.35], "images_cell_moment_muB": [1.0, 1.0, 1.0, 1.0, 1.0, 1.0, 1.0, 1.0]}, {"minimum_eV": 0.35, "height_A": -2.64, "nearest_neighbours_A": {"Se": [2.34, 2.38, 2.39], "In": [2.74, 2.75, 2.77]}}, {"hop": "climbed", "top_eV": 0.37, "images_height_A": [-2.64, -2.64, -2.65, -2.64, -2.67], "images_eV": [0.35, 0.37, 0.37, 0.37, 0.36], "images_cell_moment_muB": [1.0, 1.0, 1.0, 1.0, 1.0]}, {"minimum_eV": 0.36, "height_A": -2.67, "nearest_neighbours_A": {"Se": [2.35, 2.38, 2.39], "In": [2.73, 2.74, 2.82]}}], "crosses_this_far_from_the_axis_A": 0.0}, "structures": {"about": "Cartesian positions in Å, from r²SCAN+rVV10, of the guest and of 24 of the sheet's atoms about its way.", "cell": [[16.03, 0.0, 0.0], [-8.015, 13.882, 0.0], [0.0, 0.0, 19.0]], "empty": ["In -1.70 0.98 1.35", "In -1.94 1.12 -1.46", "Se 0.00 0.00 -2.88", "Se -1.94 3.34 2.62", "Se -2.00 3.47 -2.66", "In 1.97 -5.74 1.42", "In 0.00 -1.97 1.35", "In 0.00 -2.24 -1.46", "Se 1.92 -3.35 2.62", "Se 2.01 -3.47 -2.66", "In 1.70 0.98 1.35", "In 1.94 1.12 -1.46", "Se 3.86 0.01 2.62", "Se 4.01 0.00 -2.66", "Se 1.94 3.34 2.62", "Se 2.00 3.47 -2.66", "In 4.00 -2.31 1.38", "In 4.02 -2.32 -1.40", "Se -3.86 0.01 2.62", "Se -4.01 0.00 -2.66", "In -4.00 -2.31 1.38", "In -4.02 -2.32 -1.40", "Se -1.92 -3.35 2.62", "Se -2.01 -3.47 -2.66"], "landing_from_above": ["Cu 2.05 -1.02 2.46", "In -1.84 1.27 1.26", "In -2.07 1.18 -1.56", "Se -0.07 0.00 -2.83", "Se -2.03 3.52 2.64", "Se -2.02 3.55 -2.74", "In 2.01 -5.78 1.37", "In 0.07 -2.15 1.33", "In -0.04 -2.26 -1.47", "Se 2.10 -3.47 2.74", "Se 2.04 -3.43 -2.63", "In 1.16 1.04 1.33", "In 1.86 1.16 -1.38", "Se 4.18 -0.18 2.96", "Se 3.94 0.00 -2.57", "Se 1.90 3.29 2.64", "Se 1.98 3.47 -2.69", "In 4.26 -2.39 1.47", "In 4.04 -2.31 -1.32", "Se -3.82 0.06 2.57", "Se -4.09 -0.01 -2.77", "In -3.92 -2.27 1.34", "In -4.00 -2.30 -1.45", "Se -1.88 -3.36 2.63", "Se -2.02 -3.50 -2.72"], "landing_from_below": ["Cu 1.94 -1.15 -2.67", "In -1.65 1.22 1.48", "In -2.05 1.19 -1.34", "Se -0.12 -0.04 -2.84", "Se -2.01 3.55 2.71", "Se -2.00 3.48 -2.69", "In 2.00 -5.77 1.43", "In 0.21 -2.04 1.41", "In -0.12 -2.42 -1.40", "Se 2.05 -3.49 2.71", "Se 2.08 -3.53 -2.78", "In 1.40 0.84 1.48", "In 1.86 1.21 -1.29", "Se 3.79 0.00 2.61", "Se 4.02 0.01 -2.65", "Se 1.91 3.32 2.63", "Se 1.97 3.45 -2.67", "In 4.03 -2.33 1.45", "In 4.10 -2.39 -1.34", "Se -3.82 0.06 2.59", "Se -4.02 0.02 -2.71", "In -3.90 -2.26 1.33", "In -3.99 -2.31 -1.46", "Se -1.85 -3.34 2.58", "Se -2.06 -3.54 -2.80"], "deepest_minimum": ["Cu -0.02 0.03 0.15", "In -1.84 1.22 1.48", "In -2.09 1.17 -1.36", "Se 0.04 -0.12 -2.37", "Se -1.98 3.51 2.75", "Se -1.97 3.45 -2.66", "In 1.99 -5.74 1.35", "In -0.05 -2.27 1.36", "In 0.01 -2.71 -1.43", "Se 1.96 -3.44 2.65", "Se 2.10 -3.55 -2.84", "In 1.81 1.25 1.48", "In 2.17 1.20 -1.35", "Se 3.86 0.03 2.66", "Se 4.05 -0.03 -2.74", "Se 1.99 3.54 2.75", "Se 1.98 3.47 -2.68", "In 3.93 -2.27 1.35", "In 3.98 -2.33 -1.44", "Se -3.88 0.02 2.69", "Se -4.01 -0.02 -2.70", "In -3.95 -2.29 1.38", "In -3.97 -2.34 -1.42", "Se -1.99 -3.47 2.68", "Se -2.09 -3.54 -2.83"], "top_of_the_path": ["Cu 1.68 -1.29 -1.19", "In -1.63 1.12 1.38", "In -1.94 1.11 -1.43", "Se 0.02 -0.11 -2.74", "Se -1.95 3.44 2.65", "Se -1.99 3.47 -2.67", "In 2.03 -5.79 1.43", "In 0.29 -2.04 1.21", "In -0.47 -2.58 -1.54", "Se 2.01 -3.48 2.71", "Se 2.00 -3.41 -2.58", "In 1.49 0.94 1.49", "In 1.92 1.32 -1.28", "Se 3.81 0.05 2.65", "Se 3.95 -0.01 -2.53", "Se 1.96 3.40 2.69", "Se 1.97 3.50 -2.70", "In 4.07 -2.32 1.56", "In 4.13 -2.35 -1.22", "Se -3.79 0.03 2.55", "Se -4.01 0.01 -2.70", "In -3.88 -2.28 1.29", "In -4.07 -2.34 -1.50", "Se -1.78 -3.29 2.50", "Se -2.29 -3.65 -3.01"]}, "run_times": ["relaxation with r²SCAN+rVV10 in our DFT code (4 atoms): 9 s on 8 vCPUs (AMD EPYC).", "starting structures, relaxed by the learned potential PET-MAD-S 1.6 (63 atoms): 28 s on 4 vCPUs (AMD EPYC).", "r²SCAN+rVV10 relaxations in our DFT code, with searches for lower electronic states, 27 runs (63 to 64 atoms): 47 to 254 s each on 16 vCPUs (AMD EPYC).", "a search for resting places and paths, by the learned potential PET-MAD-S 1.6 (64 atoms): 608 s on 8 vCPUs (AMD EPYC).", "r²SCAN+rVV10 climbing elastic band in our DFT code, with a search for lower electronic states at its top, 4 runs (64 atoms): 414 to 790 s each on 16 vCPUs (AMD EPYC).", "single points in our DFT code, with searches for lower electronic states, by r²SCAN+rVV10, rev-vdW-DF2, RPBE, 6 runs (1 to 64 atoms): 31 to 782 s each on 16 vCPUs (AMD EPYC).", "HSE06+rVV10 single point in our DFT code, started from r²SCAN+rVV10's, with searches for lower electronic states, 6 runs (1 to 64 atoms): 22 to 47 s each on one H200.", "single points in our DFT code, with searches for lower electronic states, by r²SCAN+rVV10 (63 atoms): 31 s on 16 vCPUs (AMD EPYC).", "r²SCAN+rVV10 relaxation of the solid metal in our DFT code (1 atoms): 8 s on 8 vCPUs (AMD EPYC)."]}